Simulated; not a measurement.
{"material": "amorphous Al₄₃Mg₂₃Si₁₈B₁₆ oxynitride with 47% N", "nominal_atomic_percent": {"Al": 19.6, "B": 7.29, "Mg": 10.48, "N": 25.58, "O": 28.85, "Si": 8.2}, "how_its_cells_were_made": "The learned potential PET-MAD-S 1.6 cooled 6 melts of about 101 atoms (starting temperature 3700 to 4300 K) at 100 to 120 K/ps, with its pressure corrected to DFT's, to 45% of their starting temperature, and then to 300 K in a few ps. VASP, in r²SCAN+rVV10 without spin, then relaxed each glass's atoms and volume at 0 K. Springs kept the hot anions from pairing. So fast a quench leaves more disorder than a real glass has, and the composition may really crystallise or unmix.", "caution": "Some of these results are doubtful; see the notes after them.", "cell": "Number 2 of 6. One cell's values scatter about the glass's.", "atoms_in_the_cell": {"Al": 19, "B": 7, "Mg": 11, "N": 26, "O": 29, "Si": 9}, "structure": {"method": "A learned potential's quench, last relaxed in r²SCAN+rVV10 by our DFT code.", "cubic_cell_side_angstrom": 10.413, "positions_angstrom": {"Al": [[0.56, 2.75, 5.19], [3.18, 6.95, 6.42], [8.11, 6.64, 0.04], [8.49, 9.96, 0.0], [7.97, 2.83, 3.35], [3.62, 3.33, 5.56], [3.74, 6.85, 0.42], [1.07, 10.28, 6.41], [3.43, 4.88, 8.78], [4.84, 2.22, 3.04], [5.78, 4.57, 0.86], [5.84, 1.42, 9.76], [8.84, 4.63, 5.19], [3.21, 4.07, 1.56], [0.58, 6.74, 9.55], [8.1, 9.56, 3.14], [5.77, 9.12, 10.0], [0.26, 7.37, 6.38], [8.62, 0.19, 6.09]], "B": [[5.48, 10.12, 2.18], [7.27, 7.54, 8.65], [9.45, 6.81, 4.07], [7.63, 2.92, 6.69], [3.47, 9.88, 6.99], [10.28, 9.36, 8.5], [4.89, 7.31, 8.38]], "Mg": [[1.12, 5.8, 1.59], [0.49, 10.02, 3.77], [5.61, 0.3, 4.59], [9.78, 1.85, 8.08], [1.61, 5.56, 4.39], [6.33, 5.74, 7.02], [6.68, 7.37, 2.56], [2.91, 0.71, 1.58], [8.95, 4.65, 8.06], [0.12, 2.69, 2.27], [2.47, 8.74, 9.17]], "N": [[7.96, 1.68, 6.9], [2.6, 0.47, 7.47], [9.28, 6.44, 5.47], [5.21, 4.03, 2.53], [7.59, 4.25, 6.58], [1.33, 3.89, 1.1], [6.14, 7.86, 7.67], [1.63, 6.0, 6.41], [7.79, 6.24, 8.67], [10.21, 9.92, 9.86], [4.31, 6.16, 7.74], [9.59, 3.22, 4.12], [9.47, 3.29, 9.62], [9.82, 6.69, 0.59], [0.06, 3.55, 6.81], [4.48, 7.95, 9.59], [2.98, 3.53, 7.4], [0.36, 8.0, 8.22], [0.15, 6.34, 3.27], [7.48, 8.42, 9.88], [8.61, 7.72, 3.18], [4.1, 5.0, 0.11], [0.66, 8.8, 2.1], [6.31, 9.33, 2.95], [9.94, 10.29, 7.4], [1.26, 4.98, 8.93]], "O": [[2.31, 9.95, 0.22], [2.06, 3.66, 4.75], [6.83, 5.98, 1.07], [8.64, 10.21, 1.66], [0.9, 8.79, 5.48], [1.02, 1.06, 5.13], [3.09, 8.56, 7.2], [9.01, 10.39, 4.4], [5.56, 0.06, 0.72], [4.42, 0.34, 2.8], [4.23, 7.6, 1.94], [3.61, 2.41, 1.73], [7.72, 1.16, 9.93], [0.9, 0.91, 1.88], [4.69, 10.0, 6.34], [5.5, 6.38, 3.74], [6.59, 1.78, 3.48], [6.57, 3.19, 10.33], [7.09, 9.74, 6.02], [3.3, 7.24, 4.67], [8.55, 2.78, 1.67], [2.91, 5.56, 2.73], [1.51, 2.26, 9.22], [4.93, 4.55, 5.31], [7.39, 4.52, 3.95], [2.05, 7.04, 0.06], [5.9, 10.32, 8.61], [4.27, 1.95, 9.16], [4.33, 1.98, 4.76]], "Si": [[6.03, 9.5, 7.18], [2.88, 1.98, 8.31], [0.77, 9.95, 0.88], [5.77, 4.76, 3.93], [8.19, 2.66, 0.11], [0.77, 3.6, 9.95], [3.94, 6.77, 3.28], [1.37, 4.5, 7.22], [9.99, 7.55, 2.13]]}}, "density": {"method": "The volume that VASP's r²SCAN+rVV10 gave after the learned potential's quench.", "known_error": "It was 4% from the measured density (root mean square) in 45 oxide glasses and dense films.", "g_per_cm3": 2.85}, "thermal_conductivity": {"method": "Calculated by the harmonic theory of Allen and Feldman, in r²SCAN+rVV10 without spin, by our plane-wave PAW DFT code. That relaxed the cell's atoms again at its volume, to 0.003 eV/Å, and found its force constants by perturbation theory, at 500 eV and Γ. They were interpolated to 4×4×4 wavevectors, with the long-ranged forces of the Born charges. A mode's diffusivity sums its couplings to the others by the heat flux, and we gave that sum's delta function a Gaussian's standard deviation of 1.6 meV, which is four spacings of the lower half of the modes. The modes have Bose–Einstein statistics, and the structure is frozen at every temperature. Anharmonicity, the long free paths of sound waves, any electrons' heat and a film's interfaces are left out.", "known_error": "It usually reads low, and it failed its check on films. For about 55 bulk oxide glasses at room temperature, it gave a median 0.8 of the measured value, and 0.65 to 1.1 for eight in ten. About a quarter of those were measured as diffusivities, which we multiplied by our own heat capacities. For 19 oxide and nitride films the median was 0.8 too, but that range was 0.5 to 1.6, and it predicted the changes between one laboratory's films no better than assuming none. In–Zn and In–Ga–Zn oxides read 0.45 to 0.75, and no oxide of Hf or Zr could be checked. Other temperatures are nearly unchecked, and the cold values can be much lower still, as Si₃N₄'s was at 100 K.", "at_300_k_w_per_m_k": 1.21, "along_x_y_and_z_at_300_k_w_per_m_k": [1.26, 1.12, 1.24], "by_temperature_w_per_m_k": {"100 K": 0.5, "150 K": 0.769, "200 K": 0.964, "250 K": 1.1, "300 K": 1.21, "400 K": 1.34, "500 K": 1.41, "600 K": 1.46}}, "dielectric_response": {"method": "Perturbation theory in r²SCAN+rVV10 by our DFT code, on a shifted 2×2×2 mesh, with the ions' part from the harmonic modes at Γ. One soft mode can dominate that part in a cell.", "known_error": "These weren't themselves checked against measurements. In 356 oxide cells both constants were a median 2% above those of a method in VASP, whose static constant erred by about 25% against measured oxides. That one was 1.6 to 1.8 times too high for five of nine films with much La or Zr, and only 0.4 to 0.6 of the four highest measured constants, those of Nb₂O₅, SrTa₂O₆, LaLuO₃ and a bismuth borate.", "electronic_dielectric_constant": 3.31, "static_dielectric_constant": 8.59, "mean_born_charges_e": {"Al": 2.66, "B": 1.8, "Mg": 2.05, "N": -2.22, "O": -1.92, "Si": 3.08}}, "notes_on_the_results": {"caution": ["In this cell, as last relaxed in r²SCAN+rVV10 by our DFT code, boron has only two neighbours within 2 Å at 1 of 7 sites. The learned potential's fast quench often leaves such atoms, which a real glass needn't have. In r²SCAN+rVV10, cells with them typically have a harmonic mode at 1,800 to 2,100 cm⁻¹, which cells without them lack."]}, "run_times": ["r²SCAN+rVV10 relaxation, perturbation theory with a field and Allen–Feldman sums in our DFT code (101 atoms): 409 s on 16 vCPUs (AMD EPYC)."]}